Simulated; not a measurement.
{"formula": "HfAgAu2", "space_group": "Pmmn", "property": "electric field gradients and quadrupole couplings", "method": {"name": "r²SCAN", "program": "dft", "known_error": "These runs use's own PAW data, which differ from the ground state's."}, "notes": ["The gradients are for atoms at rest. Vzz is the tensor's principal value of largest size. A coupling is the size of eQVzz/h, for the isotope's tabulated quadrupole moment Q (Stone, IAEA, INDC(NDS)-0833, 2021).", "Spin–orbit coupling is left out, which can move the gradients at and beside Hf and Au. In our tests it moved some heavy elements' by next to nothing, and Bi's in Bi₂Se₃ by over half."], "caution": "Some of these results are doubtful; see the notes after them.", "structure": {"origin_choice": 2, "cell": {"a": 4.787, "b": 6.213, "c": 4.831}, "sites": [["Hf", "2a", 0.25, 0.25, 0.1799], ["Ag", "2b", 0.25, 0.75, 0.1831], ["Au", "4e", 0.25, 0.5039, 0.6842]], "relaxed_in": "r²SCAN", "starting_structure": "a calculated one from the Alexandria database"}, "values": {"sites": {"Hf": {"Vzz_1e21_V_per_m2": 2.89, "asymmetry": 0.23, "isotope": "177Hf", "quadrupole_coupling_size_MHz": 235, "highest_NQR_line_MHz": 50.2}, "Ag": {"Vzz_1e21_V_per_m2": 2.53, "asymmetry": 0.2}, "Au": {"Vzz_1e21_V_per_m2": 7.64, "asymmetry": 0.16, "Vzz_axis": "at 78° to its shortest bond (to Ag)", "isotope": "197Au", "quadrupole_coupling_size_MHz": 101, "highest_NQR_line_MHz": 50.7}}}, "ground_state": {"method": "r²SCAN", "program": "dft", "energy_above_hull_meV_per_atom": 52, "magnetic_order": "none"}, "notes_on_the_results": {"notes": ["By Löwdin's projections in the DFT code, Au's d orbitals hold 9.59 electrons, and dxy + dx²−y² − (dxz + dyz)/2 − dz² is −0.03, with z along the axis of Vzz. These counts move charge from anions to cations, so they compare only between sites with like neighbours, and to about 0.03 electron. A positive imbalance makes Vzz more positive, but uneven p orbitals, which aren't counted, often outweigh it.", "The gradient at Au is less sure than the known error says. Those of linear gold(I) were 11 to 38% too small, and those of square-planar gold(III) up to 1.9 mm/s off, most of all where the measured one is near zero.", "At Hf and Ag, a coarser mesh of k-points may change the gradient by up to a quarter, or by 0.04 × 10²¹ V/m² where it is small."]}, "run_times": {"this_property": ["r²SCAN single point with electric field gradients (8 atoms, 2,592 k-points): 2.3 min on 4 vCPUs (Intel Xeon).", "r²SCAN single point with electric field gradients on a coarser k-mesh as a check (8 atoms, 1,260 k-points): 3.1 min on 4 vCPUs (Intel Xeon).", "r²SCAN single point (8 atoms, 560 k-points): 38 s on 4 vCPUs (AMD EPYC).", "Together these used 24 vCPU-minutes."]}}